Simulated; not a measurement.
{"formula": "Li4Ca3Mn2N6", "space_group": "C2/m", "property": "magnetic ordering temperature, exchange couplings and magnons", "method": {"name": "r²SCAN fit to collinear orders' energies, with a classical Monte Carlo", "program": "The DFT code and UppASD 6.0.2", "known_error": "On insulators in our tests, it came within a quarter of the measured ordering temperature for 8 of 17, and was mostly too high."}, "notes": ["These values belong to the calculated collinear order, which may well not be the real one, and another order would have others.", "The couplings are from the energies of collinear orders, with the relaxed crystal held. 19 runs were made, in cells of up to 30 atoms. The k-meshes have 60 to 125 points.", "The Curie–Weiss temperature is much rougher than an ordering temperature, and can have the wrong sign where couplings compete.", "A coupling's neighbours are the number of such pairs that an atom of its first site has, on average.", "With the same couplings, quantum spins S would have mean-field and Curie–Weiss temperatures (S + 1)/S times as large as these classical ones.", "For Cr, Mn, Fe and Ni, r²SCAN's couplings are about 1.2 to 2.2 times too strong (judging by Alaei et al., arXiv:2504.15764). Classical spins order too low, which partly hides that in the temperature.", "The remaining notes are on the crystal's structure and ground state.", "r²SCAN can choose the wrong magnetic order, or give one to a crystal that really has none."], "caution": "Some of these results are doubtful; see the notes after them.", "structure": {"cell": {"a": 5.855, "b": 9.729, "c": 5.982, "beta": 90.3}, "sites": [["Li", "8j", 0.1369, 0.3295, 0.872], ["Ca", "2a", 0, 0, 0], ["Ca", "4h", 0, 0.1782, 0.5], ["Mn", "4i", 0.3835, 0, 0.6626], ["N", "4i", 0.2884, 0, 0.3567], ["N", "8j", 0.2155, 0.3473, 0.2082]], "relaxed_in": "r²SCAN", "starting_structure": "a calculated one from the Open Quantum Materials Database"}, "values": {"neel_temperature_K": 74, "mean_field_temperature_K": 411, "curie_weiss_temperature_K": 259, "model_keeps_the_order": null, "magnon_bandwidth_meV": null, "mean_spins_with_what_they_induce_μB": {"Mn": 2.0}, "chief_couplings": [{"pair": "Mn–Mn", "distance_Å": 2.38, "neighbours": 1, "spins": "parallel", "J_meV": 88.4}, {"pair": "Mn–Mn", "distance_Å": 4.25, "neighbours": 1, "spins": "opposed", "J_meV": -4.7}, {"pair": "Mn–Mn", "distance_Å": 4.88, "neighbours": 1, "spins": "opposed", "J_meV": -10.1}, {"pair": "Mn–Mn", "distance_Å": 5.46, "neighbours": 2, "spins": "half opposed", "J_meV": -3.0}, {"pair": "Mn–Mn", "distance_Å": 6.05, "neighbours": 1, "spins": "parallel", "J_meV": 2.4}, {"pair": "Mn–Mn", "distance_Å": 6.52, "neighbours": 2, "spins": "half opposed", "J_meV": -1.4}]}, "ground_state": {"method": "r²SCAN", "program": "dft", "energy_above_hull_meV_per_atom": 35, "magnetic_order": "antiferromagnetic"}, "notes_on_the_results": {"notes": ["They are fitted to E = −Σ J e·e over pairs of unit vectors, so a positive J favours parallel spins. There are 9 couplings, out to 6.5 Å, which take in those of longer bonds. Of the couplings, 3 are too small to tell from none, and taken as none. The fit misses the energies by 1.9 meV per spin, where those energies span 110 meV per spin. With only 7 of the couplings it misses by 2.5, so the others may be standing in for something else, and the results are rough.", "All of one atom's couplings add up to: Mn +106 meV. In such a sum each counts as positive where it favours this order. In the model, parallel spins lie 19 meV per spin above this order, with the structure held.", "Cooled in UppASD, the model ends in a spiral or canted state, 0.44 meV per spin below this order. That gain is 0.8% of the cooled state's energy. In that state the Mn–Mn pairs at 5.46 Å that are parallel in this order have a mean cosine of −0.19, and the Mn–Mn pairs at 5.46 Å that are opposed in this order have a mean cosine of −0.05. The gain is under twice what the fit misses its own energies by, so it doesn't show which state is really lower.", "In a classical Monte Carlo (UppASD) the cooled state orders at 74 K, against 411 K in mean field. That state isn't the collinear order that was calculated, but is nearly level with it and has no net moment either, so its temperatures are taken for the crystal's.", "The remaining notes are on the crystal's structure and ground state.", "Without a U, the gap in r²SCAN of a compound with moments on an open d shell can be several times too narrow."]}, "run_times": {"this_property": ["r²SCAN single point, 19 runs (spin-polarised): from 8 s (15 atoms, 5×5×5 k-mesh) to 38 s (30 atoms, 60 k-points) on 16 vCPUs, summing to 5.7 min.", "UppASD, classical Heisenberg Monte Carlo temperature scan with the model's ground state (4 spins and 16 couplings per cell, supercells of some thousands of spins): 40 s on 16 vCPUs (AMD EPYC).", "Together these used 1.7 vCPU-hours."]}}